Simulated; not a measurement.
{"material": "amorphous SiO₂", "defect": "Te in place of Si", "method": "These results are calculated by density functional theory, in the hybrid HSE06 unless a key names another functional. The film is modelled by 6 periodic cells, with no surface, which were chosen from 12 for a low energy, a wide gap and few dangling bonds. First the learned potential PET-MAD-S 1.6 quenched them from the melt at about 80 K/ps, with springs to keep hot anions from pairing. r²SCAN then aged each by keeping whichever of over 100 local disturbances lowered it, and r²SCAN+rVV10 relaxed it to zero stress. Plain r²SCAN then relaxed its atoms once more. Each site is a random Si atom of a cell. The film only relaxes about the defect, and isn't melted or annealed with it, so an impurity that was there during growth may be bonded otherwise. Our plane-wave PAW DFT code relaxed each charge at fixed volume and spin, first in r²SCAN (500 eV) from distorted starts and from the neighbouring charges' structures, and then in HSE06 (450 eV) from the best of those, at the k-point (¼, ¼, ¼), with Γ too for the band edges. Spin–orbit coupling and zero-point motion are left out. Charged cells have Kumagai and Oba's correction, and vertical levels that of Gake et al., both in our own code, with the film's dielectric constants from perturbation theory in r²SCAN, at Γ in one to three of its cells.", "known_error": "In our tests, mostly on vacancies, H and main-group guests in oxides and nitrides, a site's thermodynamic level in HSE06 moved by 0.05 eV in VASP at the same structures (root mean square), by 0.2 in a cell four times as large, and by 0.2 with 60% more starts, which moved a mean of six sites by 0.1. Most hardly moved, and a few by 1 eV or more. Those starts moved HSE06's vertical levels by 0.4 eV, and formation energies in both HSE06 and r²SCAN by 0.2, apart from two sites in Si₃N₄. Where we compared them, HSE06's gaps of such cells lay from about 1.5 eV under measured ones (SiO₂ and AlN) to about 1 over (Nb₂O₅), so whether a level near an edge is in a real film's gap isn't settled.", "check_against_measurements": "In HSE06, eleven vertical levels in amorphous oxides were 0.9 eV from measured absorption, photoemission and detrapping energies (root mean square), which misses our bar of 0.6, though an absorption also has the attraction that these leave out. The error in a change was 1.2 eV, against 2.1 for predicting none. HSE06's thermodynamic levels in two silicate glasses failed against redox potentials in melts: under 80% of pairs were in order, and changes were worse than predicting none. A melt compensates each charge and these cells don't, and the errors follow the defect's charge, by about 1 eV for each unit.", "warnings": ["Some of these results are doubtful; see the notes after them."], "definitions": "A level is the Fermi level at which two relaxed charges are equal in energy, whatever barrier lies between them. A vertical level keeps the atoms of its first charge, and has no attraction between electron and hole. Each method's edges are its own highest filled and lowest empty levels of the same cell with nothing added. They can be tail states, and they and the film's own traps can lie on the miscoordinated atoms that a fast quench leaves. U is the level at which a charge gains an electron less that at which it loses one. It is given only at sites where every carrier is on or beside the defect, and the spin on the Te changes in both steps with no bond between anions made or broken, so its mean needn't be the difference of the mean levels. A carrier counts as spread if under about half of it lies in a sphere of 15 atoms' volume. So small a cell can't hold a shallow, hydrogen-like state. A state with no unpaired electron is spin-restricted. Each method has its own state of each charge, which is the lowest that it found, except that one with a spread carrier has to be 0.7 eV lower to count, and one with a carrier trapped elsewhere 0.5 eV. Charges that weren't tried can be lower, as the film itself can trap further carriers. A bond is any contact within 0.45 Å of the covalent radii's sum that no third atom bridges at over 80°. Formation energies have the Fermi level at the method's own valence edge, and exchange atoms with trigonal Te and Si. They leave out what the glass itself gained, where undoing the defect shows a gain. If the Te held all the change, its formal valence would be the charge plus 4. An atom's spin or share is that in its Voronoi cell.", "charges_tried": ["+2", "+1", "0", "−1"], "site": "1 of 6", "place_angstrom": [0.4, 3.55, 4.8], "bonds_of_the_Si_that_was_there_in_r2scan": "O at 1.61, O at 1.61, O at 1.62, O at 1.63 Å", "the_host_cells_atoms_by_number_of_bonds_in_r2scan": {"O": {"2": 72}, "Si": {"4": 36}}, "structure_before_relaxing_made_from_the_r2scan_host": {"lattice_angstrom": [[11.376, -0.183, 0.083], [-0.183, 11.779, 0.377], [0.083, 0.377, 11.96]], "positions_angstrom": {"O1": [1.97, 9.82, 11.91], "O2": [2.3, 9.64, 4.19], "O3": [10.48, 2.21, 10.49], "O4": [1.3, 4.61, 3.98], "O5": [5.87, 3.27, 6.01], "O6": [4.55, 8.43, 3.78], "O7": [4.61, 11.02, 4.01], "O8": [11.03, 9.3, 10.87], "O9": [1.16, 7.24, 3.78], "O10": [1.61, 10.75, 9.49], "O11": [3.93, 6.27, 11.7], "O12": [4.97, 10.13, 6.44], "O13": [10.45, 5.49, 7.13], "O14": [9.49, 6.19, 12.12], "O15": [6.29, 6.56, 4.25], "O16": [8.74, 8.62, 4.32], "O17": [3.85, 6.69, 9.14], "O18": [0.23, 9.35, 2.57], "O19": [5.28, 1.68, 1.22], "O20": [6.49, 10.69, 10.13], "O21": [9.2, 9.83, 6.56], "O22": [8.81, 4.47, 2.39], "O23": [4.32, 10.02, 8.95], "O24": [0.41, 2.1, 4.07], "O25": [6.4, 5.69, 6.76], "O26": [2.71, 11.08, 7.15], "O27": [5.01, 6.68, 1.91], "O28": [6.47, 3.86, 8.61], "O29": [10.86, 10.85, 0.69], "O30": [0.01, 9.15, 5.22], "O31": [6.12, 5.9, 10.27], "O32": [1.33, 6.48, 8.06], "O33": [1.57, 1.25, 7.79], "O34": [4.58, 4.18, 1.63], "O35": [8.68, 10.7, 11.4], "O36": [2.53, 0.57, 12.23], "O37": [7.26, 2.81, 3.79], "O38": [0.4, 1.68, 1.44], "O39": [8.39, 0.94, 9.36], "O40": [8.34, 3.88, 6.79], "O41": [9.13, 7.06, 2.36], "O42": [0.98, 3.34, 6.29], "O43": [11.14, 4.56, 11.08], "O44": [3.51, 9.99, 1.9], "O45": [5.22, 8.38, 10.73], "O46": [10.27, 3.97, 5.01], "O47": [10.62, 11.44, 3.35], "O48": [2.98, 8.46, 7.41], "O49": [6.85, 8.41, 2.46], "O50": [8.49, 4.7, 10.19], "O51": [8.59, 6.02, 5.35], "O52": [1.84, 8.19, 9.87], "O53": [10.85, 8.11, 7.69], "O54": [10.34, 6.46, 9.56], "O55": [6.0, 0.86, 5.24], "O56": [10.48, 1.89, 7.87], "O57": [2.49, 5.82, 1.98], "O58": [6.36, 3.37, 11.1], "O59": [7.77, 2.43, 1.17], "O60": [2.82, 2.29, 1.79], "O61": [9.56, 1.97, 2.91], "O62": [0.11, 10.85, 7.28], "O63": [9.08, 9.69, 2.03], "O64": [10.58, 11.65, 9.97], "O65": [0.95, 3.55, 8.92], "O66": [7.04, 0.82, 11.59], "O67": [11.23, 5.51, 2.11], "O68": [4.67, 2.54, 3.69], "O69": [4.29, 10.86, 11.42], "O70": [7.08, 10.49, 5.05], "O71": [1.66, 2.88, 11.32], "O72": [7.17, 8.11, 6.27], "Si73": [8.43, 8.43, 2.76], "Si74": [10.99, 1.27, 2.9], "Si75": [2.52, 7.44, 8.6], "Si76": [9.83, 5.47, 10.72], "Si77": [10.29, 10.69, 11.25], "Si78": [1.83, 1.63, 0.7], "Si79": [5.08, 9.95, 10.34], "Si80": [6.75, 4.14, 7.05], "Si81": [5.96, 2.37, 4.67], "Si82": [9.43, 4.84, 6.08], "Si83": [3.73, 9.78, 3.46], "Si84": [5.6, 11.08, 5.29], "Si85": [8.33, 2.94, 2.59], "Si86": [7.11, 6.62, 5.65], "Si87": [11.09, 6.58, 8.14], "Si88": [2.96, 10.51, 0.49], "Si89": [1.41, 11.43, 8.04], "Si90": [4.35, 2.66, 2.11], "Si91": [10.75, 9.39, 6.72], "Si92": [0.4, 3.38, 10.44], "Si93": [3.75, 9.9, 7.46], "Si94": [4.8, 6.82, 10.46], "Si95": [1.25, 9.54, 10.5], "Si96": [0.92, 8.83, 3.95], "Si97": [9.98, 1.26, 9.28], "Si98": [6.57, 1.88, 0.26], "Si99": [9.66, 5.68, 1.75], "Si100": [1.19, 5.85, 2.94], "Si101": [0.66, 2.57, 7.66], "Si102": [8.03, 9.31, 5.59], "Si103": [5.67, 7.51, 3.1], "Si104": [7.53, 11.69, 10.82], "Si105": [10.56, 10.31, 2.19], "Si106": [3.94, 5.63, 1.33], "Si107": [6.88, 4.48, 10.05], "Te108": [0.4, 3.55, 4.8]}}, "gap_in_hse06_ev": 7.56, "gap_in_r2scan_ev": 6.42, "levels": [{"charges": "+2/+1", "above_valence_edge_in_hse06_ev": 0.34, "below_conduction_edge_in_hse06_ev": 7.22, "above_valence_edge_in_r2scan_ev": -0.61}, {"charges": "+1/0", "above_valence_edge_in_hse06_ev": 1.4, "below_conduction_edge_in_hse06_ev": 6.16, "above_valence_edge_in_r2scan_ev": 0.56}, {"charges": "0/−1", "above_valence_edge_in_hse06_ev": 5.79, "below_conduction_edge_in_hse06_ev": 1.77, "above_valence_edge_in_r2scan_ev": 4.84}], "vertical_levels": [{"from_charge": "+2", "to_charge": "+1", "above_valence_edge_in_hse06_ev": 2.27, "below_conduction_edge_in_hse06_ev": 5.3}, {"from_charge": "+1", "to_charge": "+2", "above_valence_edge_in_hse06_ev": -1.36, "below_conduction_edge_in_hse06_ev": 8.92, "notes_on_hse06": ["Here it lies within the valence band."]}, {"from_charge": "+1", "to_charge": "0", "above_valence_edge_in_hse06_ev": 2.8, "below_conduction_edge_in_hse06_ev": 4.76}, {"from_charge": "0", "to_charge": "+1", "above_valence_edge_in_hse06_ev": 0.22, "below_conduction_edge_in_hse06_ev": 7.34}, {"from_charge": "0", "to_charge": "−1", "above_valence_edge_in_hse06_ev": 7.31, "below_conduction_edge_in_hse06_ev": 0.25}, {"from_charge": "−1", "to_charge": "0", "above_valence_edge_in_hse06_ev": 4.3, "below_conduction_edge_in_hse06_ev": 3.26}], "u_by_charge_in_hse06_ev": {"+1": 1.06, "0": 4.39}, "states_in_hse06": [{"charge": "+2", "unpaired_electrons": 0, "lowest_of_the_charges_tried_at_fermi_levels": "below 0.34 eV", "formation_energy_in_r2scan_ev": 6.89, "correction_included_in_hse06_ev": 2.02, "bonds_of_the_added_Te": "O at 1.81, O at 1.81, O at 1.82, O at 1.85, O at 2.29 Å", "other_minima": [{"uncorrected_energy_over_this_in_hse06_ev": 1.29, "unpaired_electrons": 2, "carriers": "some trapped elsewhere in the film"}], "unpaired_electrons_tried_in_either_method": [0, 2], "starts": {"HSE06": 2, "r²SCAN": 16}, "largest_force_ev_per_angstrom": 0.022, "relaxed_positions_of_atoms_that_moved_over_0.15_angstrom": {"O2": [2.12, 9.69, 4.14], "O4": [1.19, 4.55, 3.82], "O5": [6.04, 3.31, 6.05], "O6": [4.36, 8.48, 3.88], "O7": [4.47, 11.05, 4.13], "O9": [1.1, 7.24, 3.6], "O10": [1.53, 10.73, 9.36], "O11": [3.96, 6.45, 11.73], "O12": [5.04, 10.22, 6.56], "O13": [10.55, 5.64, 7.03], "O15": [6.03, 6.57, 4.49], "O16": [8.57, 8.58, 4.32], "O18": [0.0, 9.39, 2.6], "O19": [5.55, 1.7, 1.35], "O20": [6.47, 10.76, 9.99], "O22": [8.64, 4.44, 2.22], "O23": [4.2, 10.08, 9.02], "O24": [0.54, 1.66, 4.19], "O25": [6.3, 5.72, 7.0], "O27": [4.74, 6.54, 2.2], "O28": [6.42, 3.77, 8.76], "O29": [10.69, 10.77, 0.66], "O30": [-0.12, 9.0, 5.2], "O31": [6.14, 5.78, 10.42], "O33": [1.59, 1.23, 7.61], "O34": [4.51, 4.13, 1.43], "O35": [8.65, 10.52, 11.24], "O36": [2.7, 0.6, 12.03], "O37": [7.5, 2.68, 3.9], "O38": [0.62, 1.41, 1.51], "O40": [8.35, 4.05, 7.1], "O41": [8.94, 7.0, 2.34], "O42": [0.82, 3.4, 6.32], "O45": [5.4, 8.34, 10.57], "O46": [9.89, 4.1, 5.02], "O47": [10.16, 11.47, 3.22], "O48": [3.13, 8.41, 7.4], "O49": [6.63, 8.28, 2.54], "O51": [8.4, 6.12, 5.51], "O57": [2.31, 5.65, 1.81], "O58": [6.75, 3.32, 11.32], "O59": [8.14, 1.99, 1.38], "O60": [3.0, 2.11, 1.84], "O61": [10.07, 2.43, 3.1], "O62": [0.07, 10.91, 7.1], "O63": [8.82, 9.6, 1.97], "O66": [7.13, 0.67, 11.66], "O67": [11.04, 5.46, 2.09], "O68": [4.88, 2.75, 3.68], "O69": [4.45, 10.69, 11.54], "O71": [1.69, 2.97, 11.47], "O72": [7.03, 8.2, 6.37], "Si73": [8.21, 8.35, 2.78], "Si74": [11.06, 1.1, 2.83], "Si78": [2.02, 1.57, 0.69], "Si80": [6.72, 4.17, 7.24], "Si82": [9.28, 5.06, 6.29], "Si83": [3.6, 9.84, 3.51], "Si86": [6.89, 6.68, 5.84], "Si90": [4.5, 2.67, 2.1], "Si98": [6.84, 1.73, 0.4], "Si99": [9.5, 5.7, 1.65], "Si100": [1.06, 5.9, 2.73], "Si103": [5.44, 7.46, 3.28], "Si105": [10.28, 10.24, 2.12], "Si107": [6.96, 4.41, 10.16], "Te108": [0.08, 3.4, 4.66]}}, {"charge": "+1", "unpaired_electrons": 1, "carriers": "on or beside the defect", "lowest_of_the_charges_tried_at_fermi_levels": "above 0.34 eV and below 1.40 eV", "formation_energy_in_r2scan_ev": 6.28, "correction_included_in_hse06_ev": 0.59, "bonds_of_the_added_Te": "O at 1.85, O at 1.85, O at 1.92, O at 2.01 Å", "atoms_with_most_spin": [{"atom": "O24", "spin": 0.35, "from_the_added_atom_angstrom": 2.0, "bonds": "Si at 1.68, Te at 2.01 Å"}, {"atom": "O4", "spin": 0.28, "from_the_added_atom_angstrom": 1.9, "bonds": "Si at 1.68, Te at 1.92 Å"}, {"atom": "Te108", "spin": 0.27}], "unpaired_electrons_tried_in_either_method": [1], "starts": {"HSE06": 1, "r²SCAN": 16}, "largest_force_ev_per_angstrom": 0.032, "relaxed_positions_of_atoms_that_moved_over_0.15_angstrom": {"O2": [2.26, 9.82, 4.13], "O4": [1.27, 5.12, 4.28], "O5": [6.02, 3.31, 6.02], "O6": [4.47, 8.46, 3.91], "O9": [1.16, 7.5, 3.43], "O15": [6.16, 6.52, 4.39], "O18": [0.13, 9.69, 2.59], "O20": [6.44, 10.72, 9.94], "O22": [8.63, 4.39, 2.16], "O24": [0.04, 1.48, 4.53], "O25": [6.39, 5.72, 6.91], "O27": [4.79, 6.61, 2.13], "O29": [10.64, 10.93, 0.64], "O35": [8.62, 10.62, 11.2], "O37": [7.48, 2.66, 3.85], "O38": [0.69, 1.09, 1.96], "O40": [8.37, 3.96, 7.02], "O41": [8.99, 6.91, 2.48], "O42": [1.03, 3.46, 6.48], "O46": [10.12, 3.93, 5.09], "O47": [9.84, 11.44, 3.23], "O49": [6.72, 8.29, 2.52], "O57": [2.34, 5.65, 1.91], "O58": [6.59, 3.36, 11.25], "O59": [7.92, 2.02, 1.3], "O60": [2.9, 2.21, 1.92], "O61": [9.96, 2.33, 2.83], "O63": [8.97, 9.43, 1.81], "O65": [1.06, 3.36, 9.17], "O67": [11.1, 5.4, 2.25], "O68": [4.87, 2.68, 3.66], "O71": [1.37, 2.78, 11.73], "Si73": [8.31, 8.31, 2.74], "Si74": [10.85, 1.01, 3.06], "Si78": [1.88, 1.45, 0.93], "Si82": [9.38, 4.9, 6.21], "Si92": [0.32, 3.31, 10.63], "Si96": [0.88, 9.04, 3.86], "Si98": [6.68, 1.75, 0.3], "Si100": [1.11, 6.01, 2.87], "Si101": [0.72, 2.54, 7.82], "Si103": [5.53, 7.46, 3.24], "Si105": [10.26, 10.33, 2.09]}}, {"charge": "0", "unpaired_electrons": 0, "carriers": "on or beside the defect", "lowest_of_the_charges_tried_at_fermi_levels": "above 1.40 eV and below 5.79 eV", "formation_energy_in_r2scan_ev": 6.84, "bonds_of_the_added_Te": "O at 1.89, O at 1.89, O at 1.99, O at 2.10 Å", "unpaired_electrons_tried_in_either_method": [0, 2], "starts": {"HSE06": 1, "r²SCAN": 20}, "largest_force_ev_per_angstrom": 0.035, "relaxed_positions_of_atoms_that_moved_over_0.15_angstrom": {"O2": [2.31, 9.89, 4.14], "O3": [10.25, 2.22, 10.57], "O4": [1.15, 5.29, 4.35], "O9": [1.18, 7.64, 3.33], "O14": [9.55, 6.33, 12.09], "O18": [0.16, 9.85, 2.62], "O20": [6.42, 10.7, 9.98], "O22": [8.67, 4.41, 2.14], "O24": [-0.16, 1.47, 4.62], "O27": [4.86, 6.64, 2.06], "O29": [10.64, 11.0, 0.63], "O35": [8.61, 10.65, 11.22], "O37": [7.49, 2.67, 3.82], "O38": [0.68, 1.02, 2.11], "O41": [8.91, 6.9, 2.45], "O42": [1.04, 3.51, 6.57], "O47": [9.73, 11.46, 3.21], "O57": [2.36, 5.7, 2.0], "O58": [6.53, 3.37, 11.18], "O59": [7.86, 2.09, 1.26], "O60": [2.86, 2.22, 1.92], "O61": [9.95, 2.3, 2.73], "O63": [9.04, 9.41, 1.76], "O65": [1.02, 3.31, 9.25], "O68": [4.87, 2.64, 3.63], "O71": [1.23, 2.7, 11.82], "Si74": [10.78, 1.0, 3.19], "Si78": [1.8, 1.4, 1.03], "Si81": [6.11, 2.38, 4.64], "Si85": [8.46, 2.87, 2.52], "Si92": [0.24, 3.27, 10.69], "Si96": [0.91, 9.14, 3.85], "Si100": [1.1, 6.09, 2.94], "Si101": [0.69, 2.57, 7.85], "Si104": [7.46, 11.67, 10.69], "Si105": [10.26, 10.41, 2.09], "Te108": [0.65, 3.41, 4.72]}}, {"charge": "−1", "unpaired_electrons": 1, "carriers": "on or beside the defect", "lowest_of_the_charges_tried_at_fermi_levels": "above 5.79 eV", "formation_energy_in_r2scan_ev": 11.68, "correction_included_in_hse06_ev": 0.26, "bonds_of_the_added_Te": "O at 2.02, O at 2.02, O at 2.07, O at 2.19 Å", "atoms_with_most_spin": [{"atom": "Te108", "spin": 0.61}, {"atom": "O42", "spin": 0.12, "from_the_added_atom_angstrom": 2.1, "bonds": "Si at 1.58, Te at 2.07 Å"}], "unpaired_electrons_tried_in_either_method": [1], "starts": {"HSE06": 1, "r²SCAN": 25}, "largest_force_ev_per_angstrom": 0.027, "relaxed_positions_of_atoms_that_moved_over_0.15_angstrom": {"O2": [2.39, 9.77, 4.21], "O3": [10.24, 2.21, 10.66], "O4": [1.52, 5.18, 4.25], "O7": [4.73, 10.98, 3.92], "O9": [1.07, 7.58, 3.49], "O14": [9.59, 6.34, 12.17], "O16": [8.8, 8.74, 4.23], "O18": [0.29, 9.85, 2.64], "O22": [8.73, 4.37, 2.17], "O24": [-0.13, 1.35, 4.67], "O29": [10.68, 10.97, 0.65], "O30": [0.07, 9.3, 5.25], "O34": [4.37, 4.19, 1.56], "O37": [7.46, 2.66, 3.82], "O38": [0.65, 0.94, 2.11], "O41": [9.0, 6.84, 2.56], "O42": [0.9, 3.64, 6.65], "O43": [11.07, 4.53, 11.22], "O44": [3.57, 9.83, 1.87], "O46": [10.44, 3.98, 4.99], "O47": [9.76, 11.36, 3.26], "O50": [8.51, 4.85, 10.25], "O56": [10.44, 2.03, 8.03], "O57": [2.4, 5.98, 1.88], "O59": [7.78, 2.14, 1.25], "O60": [2.82, 2.18, 1.99], "O61": [9.86, 2.15, 2.74], "O63": [9.2, 9.3, 1.75], "O65": [0.99, 3.31, 9.32], "O66": [6.9, 0.78, 11.52], "O68": [4.85, 2.66, 3.64], "O71": [1.23, 2.7, 11.88], "Si74": [10.78, 0.94, 3.25], "Si78": [1.77, 1.37, 1.07], "Si82": [9.57, 4.78, 6.04], "Si85": [8.45, 2.83, 2.54], "Si92": [0.23, 3.26, 10.75], "Si96": [0.94, 9.11, 3.92], "Si100": [1.19, 6.07, 2.96], "Si101": [0.64, 2.65, 7.86], "Si105": [10.35, 10.37, 2.13], "Te108": [0.88, 3.3, 4.61]}}], "notes_on_the_results": {"warnings": ["HSE06 often shares a hole between two O in silica, as at five of our six sites of Al there, where spin resonance finds it on one."]}}